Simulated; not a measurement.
{"formula": "Na2Pd(OH)6", "space_group": "P-3", "property": "effective masses", "method": {"name": "r²SCAN+rVV10 without spin–orbit coupling or phonons, as the bare bands' conductivity masses, averaged over each edge's carriers at 300 K", "program": "The DFT code and BoltzTraP2 26.3.1"}, "notes": ["A carrier's mass is the harmonic mean over directions.", "The distance to the next band is the least at one k-point, among the states within 0.1 eV of the edge.", "Coordinates of k are in the reciprocal axes of the conventional cell.", "The remaining notes are on the crystal's structure and ground state.", "In our tests on compounds of Rh, Ir, Pd, Pt or Au with oxygen or a halogen, the gap in r²SCAN+rVV10 was typically 30 to 50% narrower than HSE06's, which may itself be too wide."], "caution": "Some of these results are doubtful; see the notes after them.", "structure": {"cell": {"a": 5.73, "c": 4.56}, "sites": [["Na", "2d", "1/3", "2/3", 0.0586], ["Pd", "1a", 0, 0, 0], ["O", "6g", 0.0236, 0.3014, 0.7544], ["H", "6g", 0.1522, 0.3289, 0.5991]], "relaxed_in": "r²SCAN+rVV10", "starting_structure": "a calculated one, made by putting other elements into a structure from the Materials Project or the Crystallography Open Database and relaxing it with the learned potential PET-OMat"}, "values": {"electron_mass_mₑ": 1.8, "electron_masses_by_direction_mₑ": {"in the ab plane": 2.2, "along c": 1.4}, "electron_density_of_states_mass_mₑ": 4.9, "effective_density_of_conduction_states_at_300_K_per_cm3": 2.8e+20, "conduction_bottom_at": "L", "distance_to_the_next_conduction_band_eV": 0.02, "hole_mass_mₑ": 4.0, "hole_masses_by_direction_mₑ": {"in the ab plane": 6.2, "along c": 2.3}, "hole_density_of_states_mass_mₑ": 6.7, "effective_density_of_valence_states_at_300_K_per_cm3": 4.4e+20, "valence_top_at": "near k = (0.65, −0.32, 0.47)", "distance_to_the_next_valence_band_eV": 0.32}, "ground_state": {"method": "r²SCAN+rVV10", "program": "dft", "energy_above_hull_meV_per_atom": 0, "magnetic_order": "none"}, "notes_on_the_results": {"on_the_method": {"known_error": "We have no test on bands as narrow as its holes', whose masses depend strongly on the functional, and whose real carriers often hop as small polarons."}}, "run_times": {"this_property": ["r²SCAN+rVV10 single point with band energies, 5 runs (15 atoms, 80 k-points): from 5 s (bands at 77 k-points) to 7 s (bands at 320 k-points) on 16 vCPUs, summing to 32 s.", "r²SCAN+rVV10 single point with band energies (15 atoms, 80 k-points, bands at 1 k-point): 6 s on 4 vCPUs (AMD EPYC).", "BoltzTraP2, band interpolation and Boltzmann transport (15 atoms, 5 bands, 582 irreducible k-points): 11 s on 4 vCPUs (Intel Xeon).", "Together these used 9.7 vCPU-minutes."]}}